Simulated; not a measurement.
{"formula": "Y3MoO6", "space_group": "R-3", "property": "vacancy", "of": {"defect": "O vacancy", "site": ["O", "18f", 0.0266, 0.2121, 0.4039], "charge": 0}, "method": {"name": "r²SCAN+U (U = 2.7 eV on Mo) supercell, relaxed in a fixed cell", "program": "dft", "known_error": ""}, "notes": ["It is in an antiferromagnetic supercell of 80 atoms that repeats every 9.5 Å.", "With a U, the energy of elemental O has a shift that is fitted to measured formation enthalpies.", "In the compound the chemical potential of O is at most its element's, and wherever it is lower, the vacancy costs less by as much.", "Only the neutral defect was calculated, though in a crystal with a gap a charged one may cost less.", "An element's sites are numbered in the order in which the structure lists them.", "The remaining notes are on the crystal's structure and ground state.", "The gap in r²SCAN+U may be too narrow, but a U on Mo or W can also open a gap in a crystal that is really a metal.", "r²SCAN+U can choose the wrong magnetic order, or give one to a crystal that really has none."], "values": {"formation_energy_with_its_atom_put_in_its_element_eV": 6.43, "element_as": "O₂'s fitted energy", "change_of_net_moment_muB": 0.0}, "structure": {"cell": {"a": 9.478, "c": 10.968}, "sites": [["Y", "18f", 0.041, 0.2665, 0.2057], ["Mo", "3a", 0, 0, 0], ["Mo", "3b", 0, 0, 0.5], ["O", "18f", 0.0266, 0.2121, 0.4039], ["O", "18f", 0.0279, 0.1859, 0.8767]], "relaxed_in": "r²SCAN+U (U = 2.7 eV on Mo)", "starting_structure": "a calculated one from the Alexandria database"}, "ground_state": {"method": "r²SCAN+U", "program": "dft", "energy_above_hull_meV_per_atom": 0, "magnetic_order": "antiferromagnetic"}, "notes_on_the_results": {"notes": ["Of the sites that DFT relaxed, the cheapest is O1.", "Relaxing moves the nearest atoms: 1 Mo by 0.14 Å inwards; 3 Y by 0.06 Å outwards on average.", "The crystal's gap in r²SCAN+U is 3.35 eV, and the vacancy leaves 1.0 electrons in it, about 0.5 eV above the valence band, and 1.0 electrons in it, about 1.0 eV above the valence band. Its empty levels lie down to about 0.1 eV under the conduction band.", "Taken as a simple anion's, the vacancy frees two electrons. A U can hold them on single atoms, so relaxations were started with them on chosen atoms, and with none chosen. In the lowest, they go partly to 1 Mo at 2.2 Å from the empty site. The moment within that atom's sphere is 2.0 μB, against 1.8 in the crystal. Every start ended in that state. Other placements may be lower.", "A learned potential (PET-OMat) gave DFT its first guesses, and found no other low minimum by pushing the atoms around this vacancy. Also relaxed: another O1, at the same energy (its largest move is Mo's 0.14 Å and its highest filled level lies about 1.0 eV above the valence band); a third O1, at the same energy (its largest move is Mo's 0.14 Å and its highest filled level lies about 1.0 eV above the valence band); a fourth O1, at the same energy (its largest move is Mo's 0.14 Å and its highest filled level lies about 1.1 eV above the valence band); a further O1, at the same energy; a further O1, at the same energy; O2, 0.01 eV higher; another O2, 0.01 eV higher; a third O2, 0.01 eV higher; a fourth O2, 0.01 eV higher; a further O2, 0.01 eV higher; a further O2, 0.01 eV higher."]}, "run_times": {"this_property": ["The learned potential PET-OMat, relaxations of a supercell with a vacancy (79 atoms, 12 defect positions): 1.8 min on 16 vCPUs (AMD EPYC).", "r²SCAN+U relaxation in a fixed cell, 37 runs (4 k-points, spin-polarised): from 36 s to 78 s (both of those: 79 atoms, 6 steps) on 16 vCPUs (AMD EPYC), summing to 36 min.", "r²SCAN+U single point, 14 runs (spin-polarised): from 19 s (40 atoms, 2×2×2 k-mesh) to 2.1 min (79 atoms, 18 k-points) on 16 vCPUs (AMD EPYC), summing to 23 min.", "Together these used 16 vCPU-hours.", "Its runs, timed or not, include those on the perfect crystal, but not any shared ones behind its element's energy."]}}